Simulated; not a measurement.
{"formula": "Sr2PtRuO6", "space_group": "C2/m", "property": "plasma frequency and Fermi velocity", "method": {"name": "r²SCAN", "program": "The DFT code and BoltzTraP2 26.3.1", "known_error": "In our tests on 28 metals, its plasma frequencies missed the measured ones by 13% in the median and were mostly too high, most of all in the magnets Fe and FeSn, at 1.7 and 2.6 times the measured."}, "notes": ["BoltzTraP2 interpolated the bands from 1204 irreducible k-points. The sums over the Fermi surface are at 300 K, without spin–orbit coupling. The plasma frequency is Drude's, unscreened. All electrons are taken to have one mean free path λ, which isn't calculated. Correlations that make electrons heavier are left out.", "These are the figures of the magnetic order that is given, and can change much with that order.", "The remaining notes are on the crystal's structure and ground state.", "Without a U, r²SCAN can turn an insulating oxide or halide with moments into a metal.", "The magnetic orders were compared without spin–orbit coupling, which is strong on Ru, and can change which is lowest.", "r²SCAN can give a metal moments that are too large, or that the real one lacks, and can choose the wrong order."], "caution": "Some of these results are doubtful; see the notes after them.", "values": {"plasma_frequency_eV": 0.63, "rms_fermi_velocity_1e5_m_per_s": 1.48, "resistivity_times_mean_free_path_1e-16_ohm_m2": 225, "lowest_plasma_frequency_eV": 0.17, "highest_plasma_frequency_eV": 0.77, "resistivity_times_mean_free_path_along_best_axis_1e-16_ohm_m2": 128, "resistivity_times_mean_free_path_along_worst_axis_1e-16_ohm_m2": null, "spin_polarisation_of_current_percent": 100}, "structure": {"cell": {"a": 10.792, "b": 5.365, "c": 4.941, "beta": 108.81}, "sites": [["Sr", "4i", 0.2308, 0, 0.7129], ["Pt", "2a", 0, 0, 0], ["Ru", "2d", 0, 0.5, 0.5], ["O", "4i", 0.3267, 0, 0.2339], ["O", "8j", 0.0708, 0.2475, 0.2984]], "relaxed_in": "r²SCAN", "starting_structure": "a calculated one from the Alexandria database"}, "ground_state": {"method": "r²SCAN", "program": "dft", "energy_above_hull_meV_per_atom": 57, "magnetic_order": "ferrimagnetic", "kind_of_order_is_decided_in_this_method": false}, "notes_on_the_results": {"notes": ["The plasma frequency is 0.77 eV along b, 0.74 at 4° from c and 0.17 at 4° from the normal to the bc plane, with a root mean square of 0.63.", "The resistivity times λ is 128 × 10⁻¹⁶ Ω m² along b, 193 at 2° from c and 3000 at 2° from the normal to the bc plane, with a harmonic mean of 225. A product of over 999 isn't given as a value, since it is only rough, and the k-mesh's noise can make it far too low.", "The mean plasma frequency is 0.63 eV for the majority spin and 0.01 eV for the minority spin, which add in squares. In these sums the two spins have 0.09 and 0.00 states per eV and atom. With one relaxation time, the current's spin polarisation is 100%, in favour of the majority spin.", "A plasma frequency under 0.2 eV may be mostly the k-mesh's noise.", "In this method it has few carriers, whose number rests on a slight overlap of the bands, so these figures are only rough.", "The remaining notes are on the crystal's structure and ground state.", "The magnetic order is undecided, since the lowest states are too close to rank with confidence."]}, "run_times": {"this_property": ["r²SCAN single point with band energies, 6 runs (10 atoms, 672 k-points, spin-polarised): from 19 s (bands at 163 k-points) to 37 s (bands at 320 k-points) on 16 vCPUs (AMD EPYC), summing to 3.0 min.", "BoltzTraP2, band interpolation and Boltzmann transport, 3 runs (10 atoms, 5 bands): from 4 s (163 irreducible k-points) to 8 s (1,204 irreducible k-points) on 4 vCPUs (AMD EPYC), summing to 17 s.", "Together these used 49 vCPU-minutes."]}}